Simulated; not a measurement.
{"formula": "HfAu4In", "space_group": "C2/m", "property": "surface energy and work function", "of": {"face": "(1 0 0)", "termination": "2 Au, with HfIn at 1.43 Å beneath it as cut"}, "method": {"name": "r²SCAN on a slab", "program": "dft", "known_error": "In our r²SCAN tests, work functions were 0.2 eV too low on average and up to 0.7 (37 faces of 16 crystals), and five elements' mean surface energies within 21% of measurement; compounds' are untested."}, "notes": ["The surface stress is rough: in our test on one face of a metal, it went from 0.8 to 1.9 N/m with the mesh and the thickness.", "The cut breaks 30.8 Au–Au (2.88 to 3.04 Å), 7.7 Au–In (2.89 Å) and 7.7 Hf–Au (2.90 Å) bonds per nm², for the two new faces together.", "The slab is bare and stoichiometric. A learned potential (PET-OMat) chose its cut and starting positions, from which r²SCAN relaxed it. A reconstruction may have been missed, and no other thickness was tried.", "The values leave out spin–orbit coupling."], "structure": {"cell": {"a": 9.301, "b": 3.668, "c": 7.086, "beta": 111.56}, "sites": [["Hf", "2a", 0, 0, 0], ["Au", "4i", 0.3356, 0, 0.1577], ["Au", "4i", 0.3339, 0, 0.677], ["In", "2c", 0, 0, 0.5]], "relaxed_in": "r²SCAN", "starting_structure": "a calculated one from the Alexandria database", "slab": {"atoms": 24, "thickness_A": 17.3, "surface_cell": {"a": 3.67, "b": 7.09, "gamma": 90.0}}}, "values": {"surface_energy_J_per_m2": 1.31, "work_function_eV": 4.76, "tensile_surface_stress_averaged_over_directions_N_per_m": 2.2, "outer_atoms_move_out_from_slab_middle_A": {"Au": {"least": -0.09, "greatest": 0.09}}}, "ground_state": {"method": "r²SCAN", "program": "dft", "energy_above_hull_meV_per_atom": 9, "magnetic_order": "none"}, "run_times": {"this_property": ["The learned potential PET-OMat, first guess at the structure, which DFT may not use (6 atoms): 12 s on 4 vCPUs (AMD EPYC).", "The learned potential PET-OMat, screening and relaxations of candidate slabs, 3 runs (at most 112 atoms): from 46 s (1 face) to 4.9 min (16 faces) on 16 vCPUs (AMD EPYC), summing to 6.9 min.", "r²SCAN relaxation in a fixed cell, 5 runs (cell with vacuum): from 37 s (24 atoms, 40 k-points, 4 steps) to 4.5 min (48 atoms, 30 k-points, 6 steps) on 16 vCPUs, summing to 12 min.", "r²SCAN single point, 9 runs: from 25 s (6 atoms, 1,800 k-points) to 7.2 min (48 atoms, 64 k-points, cell with vacuum) on 16 vCPUs (Intel Xeon), summing to 21 min.", "Together these used 11 vCPU-hours.", "These runs were for 5 cuts of its faces together."]}}